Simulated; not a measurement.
{"material": "amorphous Al₀.₉Si₀.₁O₀.₃₄N₀.₈ on 4H-SiC", "family": "amorphous insulators on GaN and silicon carbide", "design": {"channel": "4H-SiC", "host": "Al", "guest": "Si", "share": 0.1, "nitrogen": 0.7}, "what": "one cell of amorphous Al₀.₉Si₀.₁O₀.₃₄N₀.₈", "formula": "Al55N49O21Si6", "method": "Quenched from the melt with the learned potential PET-MAD, which also gave the vibrations, and relaxed with its cell in r²SCAN (our DFT code). The gap with vibrations is from one snapshot, so its difference from the gap at rest is noisy. A gap is at Γ. It passes over one filled level for every 20 anions, and up to as many empty ones that are spread over fewer than ten atoms. Our DFT code is version 0.2.0, and VASP is version 6.6.1, in our patched build r10. PET-MAD gives forces in two ways, as the gradient of its energy and by a quicker direct prediction, which needn't agree with it. This cell was quenched with the gradient, and the glasses in the method's own check against measurements with the direct forces. The optical permittivity is from r²SCAN in VASP.", "check_against_measurements": {"summary": "Barriers for holes were compared with 18 photoemission values from three groups, mostly of simple oxides on GaN. A change of insulator within one group's values was 0.63 eV off, against 1.03 eV for predicting no change, but among the metal oxides alone it was hardly better than predicting no change. Barriers for electrons failed the same check (1.6 eV off, no better than no change), and oxynitrides, the interface's own dipole and the other properties are unchecked.", "properties": {"barrier for holes": {"bar": "missed, with an error in a change of 0.63 eV, where 0.5 was allowed and predicting no change gives 1.03", "least_change_taken_as_resolved": "0.65 eV"}}, "failed": {"barrier for electrons": "an error in a change of 1.63 eV, against a bar of 0.50 and 1.60 for predicting no change"}}, "known_limit": "Against 12 measured cases on GaN and SiC, ten of this method's conduction edges were within about 0.8 eV, as often high as low. MgO's was about 3 eV too low, and that of an oxide of Al and Ti 1.5 eV too high. So a change in the barrier for electrons between insulators was no better than predicting none.", "caveats": ["By our own rule, a cell is partly crystallised if its cations' strongest Bragg peak is over half a perfect crystal's. Glassy ones have 0.15 to 0.4 of it, and some lie between.", "The hybrid's gaps of these glasses can miss those of real films by about 2 eV either way. Silica's is 9.9 eV against a measured 8.9 (Afanas'ev and Stesmans, 2000), and MgO's barriers on GaN are 2.3 eV for holes and 0.1 for electrons, against a measured 1.2 and 2.8 (Supardan and colleagues, 2019)."], "quench_ps": 13.8, "partly_crystallised": false, "density_g_cm3": 2.925, "optical_permittivity_zz": 3.746, "gap_ev": {"r2scan": 2.779, "hse06": 3.605, "dielectric_dependent_pbe0": 4.484, "dielectric_dependent_pbe0_with_vibrations": 4.348}, "cations": {"Al": {"anions_around": 4.109, "median_bond_angstrom": 1.875}, "Si": {"anions_around": 4.0, "median_bond_angstrom": 1.733}}, "largest_force_left_ev_angstrom": 0.015, "structure_from_learned_potential": {"lattice_angstrom": [[11.507, 0.0, 0.0], [0.0, 11.507, 0.0], [0.0, 0.0, 11.507]], "sites_fractional": [["O", 0.5489, 0.0204, 0.3952], ["Al", 0.4443, 0.9786, 0.258], ["Al", 0.1996, 0.7245, 0.5576], ["Al", 0.2484, 0.1637, 0.8751], ["N", 0.5196, 0.6073, 0.6561], ["N", 0.9426, 0.1236, 0.1449], ["N", 0.7346, 0.9957, 0.0499], ["O", 0.5747, 0.8686, 0.2345], ["Al", 0.9369, 0.9703, 0.727], ["N", 0.4663, 0.3587, 0.2473], ["Al", 0.9894, 0.4994, 0.154], ["N", 0.6411, 0.5988, 0.8788], ["N", 0.6032, 0.0962, 0.6634], ["Al", 0.8325, 0.9799, 0.9208], ["N", 0.1541, 0.9658, 0.1789], ["N", 0.4069, 0.4476, 0.7685], ["Si", 0.2846, 0.7552, 0.8688], ["Al", 0.1883, 0.3178, 0.2019], ["Al", 0.2691, 0.0782, 0.1253], ["O", 0.3353, 0.9202, 0.3476], ["O", 0.0425, 0.6454, 0.6667], ["O", 0.9205, 0.2254, 0.4111], ["Al", 0.926, 0.505, 0.903], ["O", 0.0271, 0.2548, 0.6666], ["O", 0.1915, 0.1176, 0.4968], ["Al", 0.9971, 0.1399, 0.2964], ["N", 0.1744, 0.4559, 0.6687], ["N", 0.8654, 0.5401, 0.0549], ["Al", 0.1659, 0.9668, 0.83], ["Al", 0.6168, 0.0874, 0.0057], ["Al", 0.0848, 0.0042, 0.5067], ["Al", 0.3968, 0.6079, 0.7576], ["N", 0.626, 0.6916, 0.4292], ["Si", 0.1369, 0.5778, 0.7531], ["Al", 0.6223, 0.8819, 0.0523], ["N", 0.1514, 0.613, 0.4336], ["Al", 0.7767, 0.4691, 0.1769], ["Al", 0.6413, 0.5219, 0.4093], ["N", 0.9432, 0.9077, 0.0246], ["Al", 0.353, 0.3649, 0.9886], ["O", 0.1131, 0.5904, 0.161], ["N", 0.7547, 0.44, 0.4842], ["Al", 0.5127, 0.4526, 0.6319], ["Al", 0.1632, 0.4539, 0.4752], ["Al", 0.9241, 0.231, 0.7898], ["N", 0.0439, 0.8776, 0.793], ["N", 0.4102, 0.6858, 0.8976], ["Al", 0.5329, 0.089, 0.8119], ["N", 0.5527, 0.1851, 0.1071], ["Al", 0.6793, 0.9409, 0.6558], ["O", 0.1834, 0.0932, 0.7442], ["O", 0.4198, 0.2155, 0.4651], ["N", 0.5647, 0.8307, 0.6796], ["Al", 0.7696, 0.4111, 0.6386], ["N", 0.1821, 0.7543, 0.9824], ["Al", 0.8839, 0.3837, 0.4091], ["Al", 0.4119, 0.8803, 0.6912], ["Al", 0.1008, 0.37, 0.9496], ["Al", 0.0535, 0.0208, 0.0669], ["Al", 0.1875, 0.6343, 0.2847], ["N", 0.6505, 0.2013, 0.8939], ["Al", 0.5179, 0.4777, 0.1624], ["O", 0.8958, 0.4818, 0.7271], ["O", 0.7891, 0.931, 0.7717], ["N", 0.664, 0.733, 0.0682], ["Si", 0.4337, 0.2314, 0.1808], ["N", 0.2529, 0.3639, 0.3743], ["O", 0.8027, 0.9465, 0.2934], ["N", 0.0028, 0.4456, 0.4977], ["Al", 0.6036, 0.6936, 0.2208], ["Al", 0.0185, 0.4065, 0.6475], ["N", 0.3134, 0.8926, 0.824], ["N", 0.3756, 0.9423, 0.0977], ["Si", 0.7576, 0.7393, 0.5037], ["N", 0.7364, 0.8937, 0.5052], ["Al", 0.0052, 0.7945, 0.923], ["N", 0.0934, 0.5297, 0.8921], ["O", 0.2341, 0.7646, 0.2385], ["N", 0.63, 0.3859, 0.7172], ["N", 0.9487, 0.3287, 0.9107], ["N", 0.5548, 0.9605, 0.9235], ["N", 0.3039, 0.2548, 0.0991], ["N", 0.6484, 0.5342, 0.2459], ["N", 0.1605, 0.8678, 0.4846], ["O", 0.2897, 0.4919, 0.0432], ["Al", 0.5673, 0.4547, 0.8512], ["N", 0.7587, 0.3264, 0.0986], ["Al", 0.3969, 0.9776, 0.9417], ["N", 0.1752, 0.06, 0.9715], ["Al", 0.5324, 0.6608, 0.9911], ["Al", 0.6344, 0.6873, 0.7365], ["Si", 0.6315, 0.2905, 0.0301], ["N", 0.0602, 0.3609, 0.1098], ["N", 0.2464, 0.6734, 0.7435], ["Al", 0.5017, 0.0957, 0.5258], ["N", 0.8948, 0.6791, 0.8744], ["N", 0.8933, 0.7364, 0.436], ["O", 0.5054, 0.4518, 0.4767], ["O", 0.0113, 0.9979, 0.3658], ["N", 0.9072, 0.4878, 0.2882], ["Al", 0.5134, 0.7244, 0.5509], ["Al", 0.8868, 0.9076, 0.4305], ["Al", 0.9674, 0.5925, 0.4198], ["N", 0.2333, 0.3217, 0.8747], ["Al", 0.7705, 0.6499, 0.9767], ["N", 0.3672, 0.1225, 0.2597], ["Al", 0.4184, 0.3566, 0.3948], ["Al", 0.9188, 0.1824, 0.5658], ["Al", 0.6623, 0.9246, 0.3614], ["N", 0.8158, 0.253, 0.6669], ["N", 0.9466, 0.0239, 0.5783], ["N", 0.3816, 0.0116, 0.5966], ["Al", 0.2419, 0.8492, 0.1062], ["Al", 0.8959, 0.6538, 0.7172], ["Si", 0.2815, 0.3718, 0.7418], ["N", 0.7646, 0.6835, 0.6414], ["Al", 0.6752, 0.2299, 0.7328], ["N", 0.3963, 0.1235, 0.8712], ["Al", 0.2762, 0.1275, 0.6295], ["Al", 0.1841, 0.5944, 0.0175], ["Al", 0.2701, 0.1891, 0.38], ["N", 0.3612, 0.7714, 0.5616], ["Al", 0.3196, 0.9068, 0.4946], ["Al", 0.1814, 0.8941, 0.3177], ["O", 0.9193, 0.0868, 0.8407], ["O", 0.4771, 0.628, 0.1384], ["Al", 0.8516, 0.9848, 0.1507], ["Al", 0.9111, 0.2719, 0.0664], ["O", 0.3139, 0.2703, 0.6531], ["O", 0.1395, 0.1931, 0.2824], ["N", 0.5267, 0.4033, 0.0031]]}, "structure_after_r2scan": {"lattice_angstrom": [[11.731, 0.182, -0.165], [0.182, 11.758, -0.216], [-0.165, -0.216, 11.019]], "sites_fractional": [["O", 0.5445, 0.0273, 0.4019], ["Al", 0.4414, 0.9857, 0.259], ["Al", 0.2107, 0.7288, 0.5569], ["Al", 0.2696, 0.1876, 0.9351], ["N", 0.5213, 0.6035, 0.6519], ["N", 0.9503, 0.1302, 0.1466], ["N", 0.743, 0.9948, 0.0563], ["O", 0.5762, 0.9057, 0.2234], ["Al", 0.9311, 0.9686, 0.723], ["N", 0.454, 0.3666, 0.2421], ["Al", 0.9881, 0.5021, 0.1543], ["N", 0.6433, 0.6023, 0.8832], ["N", 0.5992, 0.0914, 0.668], ["Al", 0.8359, 0.9812, 0.9247], ["N", 0.1496, 0.9725, 0.1755], ["N", 0.4018, 0.4447, 0.7471], ["Si", 0.2827, 0.7537, 0.8657], ["Al", 0.1978, 0.3249, 0.202], ["Al", 0.257, 0.0774, 0.1458], ["O", 0.3288, 0.9329, 0.3419], ["O", 0.029, 0.6355, 0.6704], ["O", 0.9346, 0.2222, 0.4051], ["Al", 0.9259, 0.5024, 0.8983], ["O", 0.0206, 0.2504, 0.6627], ["O", 0.1603, 0.105, 0.4466], ["Al", 0.0302, 0.1265, 0.3036], ["N", 0.1706, 0.4501, 0.664], ["N", 0.8624, 0.535, 0.0501], ["Al", 0.1626, 0.9718, 0.8257], ["Al", 0.6263, 0.0872, 0.0191], ["Al", 0.1051, 0.0092, 0.5529], ["Al", 0.3945, 0.6037, 0.747], ["N", 0.6275, 0.6832, 0.4162], ["Si", 0.1328, 0.5753, 0.7473], ["Al", 0.6322, 0.8868, 0.0704], ["N", 0.1518, 0.6121, 0.4413], ["Al", 0.781, 0.4617, 0.1688], ["Al", 0.647, 0.5065, 0.4084], ["N", 0.9486, 0.9133, 0.0279], ["Al", 0.3553, 0.3894, 0.9929], ["O", 0.0974, 0.6027, 0.1606], ["N", 0.759, 0.4231, 0.4813], ["Al", 0.5171, 0.4497, 0.629], ["Al", 0.1608, 0.4553, 0.4783], ["Al", 0.9257, 0.2261, 0.789], ["N", 0.0424, 0.8808, 0.7914], ["N", 0.4102, 0.6857, 0.8935], ["Al", 0.5318, 0.0894, 0.8207], ["N", 0.5595, 0.1937, 0.114], ["Al", 0.6734, 0.9361, 0.6564], ["O", 0.1675, 0.0556, 0.6959], ["O", 0.4206, 0.223, 0.4732], ["N", 0.5673, 0.8259, 0.6815], ["Al", 0.7694, 0.3955, 0.6404], ["N", 0.1825, 0.7545, 0.9807], ["Al", 0.8903, 0.3779, 0.4033], ["Al", 0.4165, 0.8744, 0.6901], ["Al", 0.1035, 0.3751, 0.9464], ["Al", 0.0522, 0.0296, 0.059], ["Al", 0.171, 0.6502, 0.29], ["N", 0.6411, 0.1952, 0.8963], ["Al", 0.5177, 0.4775, 0.1631], ["O", 0.8904, 0.475, 0.7278], ["O", 0.7893, 0.9326, 0.7709], ["N", 0.6676, 0.7357, 0.0833], ["Si", 0.4357, 0.2348, 0.178], ["N", 0.2492, 0.3585, 0.3765], ["O", 0.799, 0.9639, 0.3011], ["N", 0.0044, 0.4456, 0.4942], ["Al", 0.6172, 0.6728, 0.2329], ["Al", 0.0175, 0.3992, 0.6463], ["N", 0.3092, 0.8878, 0.8211], ["N", 0.3629, 0.946, 0.0984], ["Si", 0.7569, 0.74, 0.4965], ["N", 0.7329, 0.8896, 0.503], ["Al", 0.0045, 0.7988, 0.9215], ["N", 0.0916, 0.5301, 0.8905], ["O", 0.2147, 0.7759, 0.2477], ["N", 0.6328, 0.3801, 0.7204], ["N", 0.9558, 0.3297, 0.9088], ["N", 0.5503, 0.969, 0.9369], ["N", 0.314, 0.2625, 0.0835], ["N", 0.6532, 0.5167, 0.2406], ["N", 0.165, 0.8715, 0.4953], ["O", 0.2903, 0.5106, 0.0561], ["Al", 0.578, 0.4605, 0.8552], ["N", 0.7638, 0.3219, 0.0872], ["Al", 0.3943, 0.9715, 0.9424], ["N", 0.1687, 0.0777, 0.964], ["Al", 0.5344, 0.6692, 0.9955], ["Al", 0.6344, 0.6845, 0.7354], ["Si", 0.6318, 0.2896, 0.0293], ["N", 0.0695, 0.3701, 0.1117], ["N", 0.2411, 0.6685, 0.7322], ["Al", 0.494, 0.0987, 0.5323], ["N", 0.8936, 0.6842, 0.8811], ["N", 0.8903, 0.7341, 0.4317], ["O", 0.5123, 0.4468, 0.4696], ["O", 0.0055, 0.9717, 0.3414], ["N", 0.9037, 0.4862, 0.2865], ["Al", 0.5163, 0.7186, 0.5433], ["Al", 0.8904, 0.9101, 0.4323], ["Al", 0.9632, 0.5893, 0.4231], ["N", 0.2417, 0.3324, 0.8765], ["Al", 0.7734, 0.6532, 0.9832], ["N", 0.3729, 0.1322, 0.2582], ["Al", 0.4133, 0.3559, 0.3955], ["Al", 0.917, 0.1751, 0.5572], ["Al", 0.6631, 0.9452, 0.3597], ["N", 0.8114, 0.2402, 0.6658], ["N", 0.9459, 0.0188, 0.5684], ["N", 0.3848, 0.0081, 0.5984], ["Al", 0.2382, 0.8533, 0.1133], ["Al", 0.8886, 0.65, 0.7182], ["Si", 0.2797, 0.3663, 0.7332], ["N", 0.7601, 0.6804, 0.6361], ["Al", 0.6736, 0.2217, 0.733], ["N", 0.379, 0.1112, 0.8469], ["Al", 0.305, 0.1117, 0.6928], ["Al", 0.1762, 0.6013, 0.0204], ["Al", 0.2708, 0.1891, 0.3865], ["N", 0.3675, 0.7705, 0.5547], ["Al", 0.3198, 0.9055, 0.49], ["Al", 0.1557, 0.9114, 0.3262], ["O", 0.9155, 0.0876, 0.8435], ["O", 0.4871, 0.6288, 0.1442], ["Al", 0.8653, 0.9947, 0.163], ["Al", 0.9199, 0.2706, 0.067], ["O", 0.2902, 0.2517, 0.6515], ["O", 0.1594, 0.1886, 0.247], ["N", 0.5269, 0.4048, 0.0004]]}, "run_times": ["r²SCAN and HSE06 on the channel's crystal in our DFT code (8 atoms): 8 s on 16 vCPUs (Intel Xeon).", "melt and quench of the insulator on the channel with PET-MAD, 10 runs (308 atoms): 922 to 2,103 s each on 16 vCPUs (AMD EPYC, Intel Xeon).", "r²SCAN relaxation of the stack in our DFT code, 10 runs (404 atoms): 132 to 825 s each on 16 vCPUs (AMD EPYC, Intel Xeon).", "melt, quench and vibrations of the glass with PET-MAD, on its energy's gradient, 6 runs (131 atoms): 4,932 to 5,283 s each on 4 vCPUs (AMD EPYC).", "r²SCAN relaxation of the glass in our DFT code, 6 runs (131 atoms): 84 to 414 s each on 16 vCPUs (AMD EPYC, Intel Xeon).", "levels of the glass in our DFT code, once with HSE06 and twice with dielectric-dependent PBE0, 6 runs (131 atoms): 136 to 345 s each on 16 vCPUs (AMD EPYC, Intel Xeon)."]}